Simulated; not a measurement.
{"formula": "Mg2PN3", "space_group": "Cmc2_1", "property": "orbital make-up of the electronic states", "method": {"name": "r²SCAN, with Löwdin's projections of the states", "program": "our DFT code", "known_error": "In our tests on 61 crystals, our DFT code and VASP agreed within 0.05 eV on a centre and 1 point on a share nine times in ten, but another choice of orbitals often changes a share by 10 to 60% of itself, and typically moves a centre by 0.1 eV, or by 0.3 for an early metal's d and 0.7 for a metal's p."}, "notes": ["Our DFT code projects the states on free atoms' orbitals, made orthogonal by Löwdin's method, and our own script averages over energy, so counts and shares are approximate.", "A shell's centre is the mean energy of the middle 80% of its filled states, over all its element's atoms, and its marks are the means around their 10% and 90% points. Its count includes its share of the bonds, so a formally empty shell has one too.", "What a shell has below the lowest energy that is counted, as in the 2s bands of N, O and F, is left out, so its count can be short.", "Energies are from the valence-band top, and states are counted down to −12 eV. A shell may have gaps between its marks, so its centre is a mean and needn't be a level. Weight in a distant band can pull a mark far out, and the centre too.", "The shares of the highest filled and the lowest empty state are means over any states that are degenerate with them. Those within 0.3 eV can differ, since a flatter band nearby can outweigh that state.", "The remaining notes are on the crystal's structure and ground state.", "The gap in r²SCAN is typically 20 to 30% too narrow, by our tests."], "caution": "Some of these results are doubtful; see the notes after them.", "values": {"filled_shells": {"P 3p": {"electrons_per_atom": 1.3, "centre_eV": -6.03, "lower_mark_eV": -9.1, "upper_mark_eV": -3.2}, "N 2p": {"electrons_per_atom": 4.7, "centre_eV": -3.1, "lower_mark_eV": -6.8, "upper_mark_eV": -0.8}}, "shares_within_0.3_eV_of_the_valence_band_top_percent": {"N 2p": 97, "the rest": 3}, "shares_within_0.3_eV_of_the_conduction_band_bottom_percent": {"N 2p": 4, "P 3p": 1, "the rest": 95}, "shares_of_the_highest_filled_state_percent": {"N 2p": 98, "the rest": 2}, "shares_of_the_lowest_empty_state_percent": {"N 2p": 1, "the rest": 99}}, "structure": {"cell": {"a": 9.724, "b": 5.653, "c": 4.707}, "sites": [["Mg", "8b", 0.1633, 0.1662, 0], ["P", "4a", 0, 0.338, 0.4778], ["N", "4a", 0, 0.3901, 0.1233], ["N", "8b", 0.1405, 0.1969, 0.5496]], "relaxed_in": "r²SCAN", "starting_structure": "a calculated one from the Materials Project"}, "ground_state": {"method": "r²SCAN", "program": "our DFT code", "energy_above_hull_meV_per_atom": 0, "magnetic_order": "none"}, "notes_on_the_results": {"notes": ["The rest of the states lies in shells that aren't named, such as most elements' outer s, or in no orbital, as between the atoms. At the conduction-band bottom it is so large that the named shells are a poor description. Most metals' empty p shells aren't projected on, so their neighbours' counts and shares take in part of that weight."]}, "run_times": {"this_property": ["Our DFT code, r²SCAN single point with density of states (12 atoms, 150 k-points, 12×12×12 k-mesh for the density of states): 31 s on 16 vCPUs (Intel Xeon)."]}}